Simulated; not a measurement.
{"series": "A molecule breaks one of a surface atom's bonds (the proton's relay: none; the surface: α-cristobalite SiO₂(101) with 4.9 NH₂ per nm²; the site: 1; the bond: to *O (a back bond); the atom's end groups: F; the atom's bonds to the solid: 3)", "what_changes": "the etchant", "about": "These values are gathered from the members' own records, and the series may have further members that aren't given here. A pair of members is compared in the methods that have both. The methods disagree on it if two put it in opposite orders, each by more than any stated margin, and it's otherwise too close to tell if one is within that margin. Signs are counted likewise. A percentage is null where the mean size is within the margin. Agreement between methods doesn't show that they're right.", "quantities": [{"quantity": "the barrier from the lowest earlier minimum on the surface to the saddle, in eV", "methods_and_checks": ["Plane-wave PAW DFT on slabs in VASP 6.6.1, with no zero-point terms. A learned potential proposed the structures, r²SCAN+rVV10 converged them, and any other method is a single point on those. Where 17 saddles from the same search were set against experiments, mostly for small molecules on silicon and metals, r²SCAN+rVV10's energy from the gas was off by 0.38 eV on average (70% of their mean size), and too low in 16. Against seven measured activation energies of eliminations from silanes, halodisilanes and germanes in the gas, r²SCAN+rVV10 with zero-point terms was off by 0.18 eV on average (8%), and missed our mark on the changes between like reactions (0.28 eV off, or about 100% of their mean size). On those molecules ωB97M-V (7%) and CCSD(T) (5%) met our marks. The highest step of one atom's removal didn't predict the measured activation energies of eight whole etches of Si and SiO₂, and missed our mark. Three of those, all by halogens or their atoms, had a stage for which no path to a stable product was found, and the other five were off by 0.8 eV on average (about 80%). These checks, and any counts of repeated searches, are from calculations in our DFT code, another code. The quickest 26 of 28 steps that were searched afresh in both codes had the same sort of outcome, though in one a search found only a part of the path. Their r²SCAN+rVV10 barriers and other energies differed by a mean 0.018 eV (under 2%), and by at most 0.05 eV but for two reaction energies (0.13 and 0.28 eV), whose searches probably found different products. The other 2 weren't compared. RPBE has no dispersion term, so can put a state that dispersion binds, as it does a large adsorbed molecule, far too high. The methods' agreement is therefore also counted without it. A value “on a cluster” is a hybrid's on the slab, corrected to the named method on a cluster that is cut from it, and so isn't independent of that hybrid's."], "members": [{"member": "Cl₂", "note": "Its own record lists a doubt.", "r²SCAN+rVV10": 3.11, "CCSD(T) on a cluster": 3.71, "HSE06-D3(BJ)": 3.27, "rev-vdW-DF2": 3.0, "RPBE": 3.34, "ωB97M-V on a cluster": 3.57}, {"member": "HCl", "note": "Its own record lists a doubt. In its adsorbed complex a proton is shared or has passed to a base.", "r²SCAN+rVV10": 1.75, "CCSD(T) on a cluster": 1.8, "HSE06-D3(BJ)": 1.81, "rev-vdW-DF2": 1.63, "RPBE": 1.78, "ωB97M-V on a cluster": 1.69}, {"member": "HF", "note": "Its own record lists a doubt.", "r²SCAN+rVV10": 1.4, "CCSD(T) on a cluster": 1.65, "HSE06-D3(BJ)": 1.53, "rev-vdW-DF2": 1.36, "RPBE": 1.59, "ωB97M-V on a cluster": 1.53}, {"member": "H₂O", "note": "Its own record lists a doubt.", "r²SCAN+rVV10": 1.36, "CCSD(T) on a cluster": 1.65, "HSE06-D3(BJ)": 1.49, "rev-vdW-DF2": 1.26, "RPBE": 1.6, "ωB97M-V on a cluster": 1.52}], "agreement": {"margin": 0.03, "all methods but CCSD(T) on a cluster and RPBE and ωB97M-V on a cluster": {"on_each_member's_sign": {"agree": 4, "disagree": 0}, "on_each_pair's_order": {"agree": 6, "disagree": 0}}, "all methods": {"on_each_member's_sign": {"agree": 4, "disagree": 0}, "on_each_pair's_order": {"agree": 5, "disagree": 0, "too_close_to_tell": 1}}, "HSE06-D3(BJ) against r²SCAN+rVV10": {"on_each_member's_sign": {"agree": 4, "disagree": 0}, "on_each_pair's_order": {"agree": 6, "disagree": 0}, "mean_difference": 0.12, "mean_absolute_difference_as_percent_of_the_mean_size": 6.3, "mean_absolute_difference_in_changes_between_members_as_percent_of_their_mean_size": 5.4}, "rev-vdW-DF2 against r²SCAN+rVV10": {"on_each_member's_sign": {"agree": 4, "disagree": 0}, "on_each_pair's_order": {"agree": 6, "disagree": 0}, "mean_difference": -0.0925, "mean_absolute_difference_as_percent_of_the_mean_size": 4.9, "mean_absolute_difference_in_changes_between_members_as_percent_of_their_mean_size": 4.5}, "CCSD(T) on a cluster against r²SCAN+rVV10": {"on_each_member's_sign": {"agree": 4, "disagree": 0}, "on_each_pair's_order": {"agree": 5, "disagree": 0, "too_close_to_tell": 1}, "mean_difference": 0.297, "mean_absolute_difference_as_percent_of_the_mean_size": 15.6, "mean_absolute_difference_in_changes_between_members_as_percent_of_their_mean_size": 30.2}, "RPBE against r²SCAN+rVV10": {"on_each_member's_sign": {"agree": 4, "disagree": 0}, "on_each_pair's_order": {"agree": 5, "disagree": 0, "too_close_to_tell": 1}, "mean_difference": 0.173, "mean_absolute_difference_as_percent_of_the_mean_size": 9.1, "mean_absolute_difference_in_changes_between_members_as_percent_of_their_mean_size": 12.0}, "ωB97M-V on a cluster against r²SCAN+rVV10": {"on_each_member's_sign": {"agree": 4, "disagree": 0}, "on_each_pair's_order": {"agree": 5, "disagree": 0, "too_close_to_tell": 1}, "mean_difference": 0.172, "mean_absolute_difference_as_percent_of_the_mean_size": 10.6, "mean_absolute_difference_in_changes_between_members_as_percent_of_their_mean_size": 28.4}}}, {"quantity": "the largest rise on the whole way from the reactants to the products, any desorption included, in eV", "methods_and_checks": ["Plane-wave PAW DFT on slabs in VASP 6.6.1, with no zero-point terms. A learned potential proposed the structures, r²SCAN+rVV10 converged them, and any other method is a single point on those. Where 17 saddles from the same search were set against experiments, mostly for small molecules on silicon and metals, r²SCAN+rVV10's energy from the gas was off by 0.38 eV on average (70% of their mean size), and too low in 16. Against seven measured activation energies of eliminations from silanes, halodisilanes and germanes in the gas, r²SCAN+rVV10 with zero-point terms was off by 0.18 eV on average (8%), and missed our mark on the changes between like reactions (0.28 eV off, or about 100% of their mean size). On those molecules ωB97M-V (7%) and CCSD(T) (5%) met our marks. The highest step of one atom's removal didn't predict the measured activation energies of eight whole etches of Si and SiO₂, and missed our mark. Three of those, all by halogens or their atoms, had a stage for which no path to a stable product was found, and the other five were off by 0.8 eV on average (about 80%). These checks, and any counts of repeated searches, are from calculations in our DFT code, another code. The quickest 26 of 28 steps that were searched afresh in both codes had the same sort of outcome, though in one a search found only a part of the path. Their r²SCAN+rVV10 barriers and other energies differed by a mean 0.018 eV (under 2%), and by at most 0.05 eV but for two reaction energies (0.13 and 0.28 eV), whose searches probably found different products. The other 2 weren't compared. RPBE has no dispersion term, so can put a state that dispersion binds, as it does a large adsorbed molecule, far too high. The methods' agreement is therefore also counted without it. A value “on a cluster” is a hybrid's on the slab, corrected to the named method on a cluster that is cut from it, and so isn't independent of that hybrid's."], "members": [{"member": "Cl₂", "note": "Its own record lists a doubt.", "r²SCAN+rVV10": 3.11, "CCSD(T) on a cluster": 3.71, "HSE06-D3(BJ)": 3.27, "rev-vdW-DF2": 3.0, "RPBE": 3.34, "ωB97M-V on a cluster": 3.57}, {"member": "HCl", "note": "Its own record lists a doubt. In its adsorbed complex a proton is shared or has passed to a base.", "r²SCAN+rVV10": 1.75, "CCSD(T) on a cluster": 1.8, "HSE06-D3(BJ)": 1.81, "rev-vdW-DF2": 1.63, "RPBE": 1.78, "ωB97M-V on a cluster": 1.69}, {"member": "HF", "note": "Its own record lists a doubt.", "r²SCAN+rVV10": 1.4, "CCSD(T) on a cluster": 1.65, "HSE06-D3(BJ)": 1.53, "rev-vdW-DF2": 1.36, "RPBE": 1.59, "ωB97M-V on a cluster": 1.53}, {"member": "H₂O", "note": "Its own record lists a doubt.", "r²SCAN+rVV10": 1.36, "CCSD(T) on a cluster": 1.65, "HSE06-D3(BJ)": 1.49, "rev-vdW-DF2": 1.26, "RPBE": 1.6, "ωB97M-V on a cluster": 1.52}], "agreement": {"margin": 0.03, "all methods but CCSD(T) on a cluster and RPBE and ωB97M-V on a cluster": {"on_each_member's_sign": {"agree": 4, "disagree": 0}, "on_each_pair's_order": {"agree": 6, "disagree": 0}}, "all methods": {"on_each_member's_sign": {"agree": 4, "disagree": 0}, "on_each_pair's_order": {"agree": 5, "disagree": 0, "too_close_to_tell": 1}}, "HSE06-D3(BJ) against r²SCAN+rVV10": {"on_each_member's_sign": {"agree": 4, "disagree": 0}, "on_each_pair's_order": {"agree": 6, "disagree": 0}, "mean_difference": 0.12, "mean_absolute_difference_as_percent_of_the_mean_size": 6.3, "mean_absolute_difference_in_changes_between_members_as_percent_of_their_mean_size": 5.4}, "rev-vdW-DF2 against r²SCAN+rVV10": {"on_each_member's_sign": {"agree": 4, "disagree": 0}, "on_each_pair's_order": {"agree": 6, "disagree": 0}, "mean_difference": -0.0925, "mean_absolute_difference_as_percent_of_the_mean_size": 4.9, "mean_absolute_difference_in_changes_between_members_as_percent_of_their_mean_size": 4.5}, "CCSD(T) on a cluster against r²SCAN+rVV10": {"on_each_member's_sign": {"agree": 4, "disagree": 0}, "on_each_pair's_order": {"agree": 5, "disagree": 0, "too_close_to_tell": 1}, "mean_difference": 0.297, "mean_absolute_difference_as_percent_of_the_mean_size": 15.6, "mean_absolute_difference_in_changes_between_members_as_percent_of_their_mean_size": 30.2}, "RPBE against r²SCAN+rVV10": {"on_each_member's_sign": {"agree": 4, "disagree": 0}, "on_each_pair's_order": {"agree": 5, "disagree": 0, "too_close_to_tell": 1}, "mean_difference": 0.173, "mean_absolute_difference_as_percent_of_the_mean_size": 9.1, "mean_absolute_difference_in_changes_between_members_as_percent_of_their_mean_size": 12.0}, "ωB97M-V on a cluster against r²SCAN+rVV10": {"on_each_member's_sign": {"agree": 4, "disagree": 0}, "on_each_pair's_order": {"agree": 5, "disagree": 0, "too_close_to_tell": 1}, "mean_difference": 0.172, "mean_absolute_difference_as_percent_of_the_mean_size": 10.6, "mean_absolute_difference_in_changes_between_members_as_percent_of_their_mean_size": 28.4}}}, {"quantity": "the saddle's energy from the gas, in eV", "methods_and_checks": ["Plane-wave PAW DFT on slabs in VASP 6.6.1, with no zero-point terms. A learned potential proposed the structures, r²SCAN+rVV10 converged them, and any other method is a single point on those. Where 17 saddles from the same search were set against experiments, mostly for small molecules on silicon and metals, r²SCAN+rVV10's energy from the gas was off by 0.38 eV on average (70% of their mean size), and too low in 16. Against seven measured activation energies of eliminations from silanes, halodisilanes and germanes in the gas, r²SCAN+rVV10 with zero-point terms was off by 0.18 eV on average (8%), and missed our mark on the changes between like reactions (0.28 eV off, or about 100% of their mean size). On those molecules ωB97M-V (7%) and CCSD(T) (5%) met our marks. The highest step of one atom's removal didn't predict the measured activation energies of eight whole etches of Si and SiO₂, and missed our mark. Three of those, all by halogens or their atoms, had a stage for which no path to a stable product was found, and the other five were off by 0.8 eV on average (about 80%). These checks, and any counts of repeated searches, are from calculations in our DFT code, another code. The quickest 26 of 28 steps that were searched afresh in both codes had the same sort of outcome, though in one a search found only a part of the path. Their r²SCAN+rVV10 barriers and other energies differed by a mean 0.018 eV (under 2%), and by at most 0.05 eV but for two reaction energies (0.13 and 0.28 eV), whose searches probably found different products. The other 2 weren't compared. RPBE has no dispersion term, so can put a state that dispersion binds, as it does a large adsorbed molecule, far too high. The methods' agreement is therefore also counted without it. A value “on a cluster” is a hybrid's on the slab, corrected to the named method on a cluster that is cut from it, and so isn't independent of that hybrid's."], "members": [{"member": "Cl₂", "note": "Its own record lists a doubt.", "r²SCAN+rVV10": 2.53, "CCSD(T) on a cluster": 3.19, "HSE06-D3(BJ)": 2.8, "rev-vdW-DF2": 2.39, "RPBE": 3.15, "ωB97M-V on a cluster": 3.1}, {"member": "HCl", "note": "Its own record lists a doubt. In its adsorbed complex a proton is shared or has passed to a base.", "r²SCAN+rVV10": 1.03, "CCSD(T) on a cluster": 1.27, "HSE06-D3(BJ)": 1.1, "rev-vdW-DF2": 0.99, "RPBE": 1.48, "ωB97M-V on a cluster": 1.11}, {"member": "HF", "note": "Its own record lists a doubt.", "r²SCAN+rVV10": 0.72, "CCSD(T) on a cluster": 1.04, "HSE06-D3(BJ)": 0.9, "rev-vdW-DF2": 0.72, "RPBE": 1.16, "ωB97M-V on a cluster": 0.9}, {"member": "H₂O", "note": "Its own record lists a doubt.", "r²SCAN+rVV10": 0.84, "CCSD(T) on a cluster": 1.17, "HSE06-D3(BJ)": 0.99, "rev-vdW-DF2": 0.79, "RPBE": 1.38, "ωB97M-V on a cluster": 1.03}], "agreement": {"margin": 0.03, "all methods but CCSD(T) on a cluster and RPBE and ωB97M-V on a cluster": {"on_each_member's_sign": {"agree": 4, "disagree": 0}, "on_each_pair's_order": {"agree": 6, "disagree": 0}}, "all methods": {"on_each_member's_sign": {"agree": 4, "disagree": 0}, "on_each_pair's_order": {"agree": 6, "disagree": 0}}, "HSE06-D3(BJ) against r²SCAN+rVV10": {"on_each_member's_sign": {"agree": 4, "disagree": 0}, "on_each_pair's_order": {"agree": 6, "disagree": 0}, "mean_difference": 0.168, "mean_absolute_difference_as_percent_of_the_mean_size": 13.1, "mean_absolute_difference_in_changes_between_members_as_percent_of_their_mean_size": 11.2}, "rev-vdW-DF2 against r²SCAN+rVV10": {"on_each_member's_sign": {"agree": 4, "disagree": 0}, "on_each_pair's_order": {"agree": 6, "disagree": 0}, "mean_difference": -0.0575, "mean_absolute_difference_as_percent_of_the_mean_size": 4.5, "mean_absolute_difference_in_changes_between_members_as_percent_of_their_mean_size": 7.7}, "CCSD(T) on a cluster against r²SCAN+rVV10": {"on_each_member's_sign": {"agree": 4, "disagree": 0}, "on_each_pair's_order": {"agree": 6, "disagree": 0}, "mean_difference": 0.388, "mean_absolute_difference_as_percent_of_the_mean_size": 30.3, "mean_absolute_difference_in_changes_between_members_as_percent_of_their_mean_size": 22.6}, "RPBE against r²SCAN+rVV10": {"on_each_member's_sign": {"agree": 4, "disagree": 0}, "on_each_pair's_order": {"agree": 6, "disagree": 0}, "mean_difference": 0.512, "mean_absolute_difference_as_percent_of_the_mean_size": 40.0, "mean_absolute_difference_in_changes_between_members_as_percent_of_their_mean_size": 11.2}, "ωB97M-V on a cluster against r²SCAN+rVV10": {"on_each_member's_sign": {"agree": 4, "disagree": 0}, "on_each_pair's_order": {"agree": 6, "disagree": 0}, "mean_difference": 0.255, "mean_absolute_difference_as_percent_of_the_mean_size": 19.9, "mean_absolute_difference_in_changes_between_members_as_percent_of_their_mean_size": 26.3}}}, {"quantity": "the adsorption energy, in eV", "methods_and_checks": ["Plane-wave PAW DFT on slabs in VASP 6.6.1, with no zero-point terms. A learned potential proposed the structures, r²SCAN+rVV10 converged them, and any other method is a single point on those. Where 17 saddles from the same search were set against experiments, mostly for small molecules on silicon and metals, r²SCAN+rVV10's energy from the gas was off by 0.38 eV on average (70% of their mean size), and too low in 16. Against seven measured activation energies of eliminations from silanes, halodisilanes and germanes in the gas, r²SCAN+rVV10 with zero-point terms was off by 0.18 eV on average (8%), and missed our mark on the changes between like reactions (0.28 eV off, or about 100% of their mean size). On those molecules ωB97M-V (7%) and CCSD(T) (5%) met our marks. The highest step of one atom's removal didn't predict the measured activation energies of eight whole etches of Si and SiO₂, and missed our mark. Three of those, all by halogens or their atoms, had a stage for which no path to a stable product was found, and the other five were off by 0.8 eV on average (about 80%). These checks, and any counts of repeated searches, are from calculations in our DFT code, another code. The quickest 26 of 28 steps that were searched afresh in both codes had the same sort of outcome, though in one a search found only a part of the path. Their r²SCAN+rVV10 barriers and other energies differed by a mean 0.018 eV (under 2%), and by at most 0.05 eV but for two reaction energies (0.13 and 0.28 eV), whose searches probably found different products. The other 2 weren't compared. RPBE has no dispersion term, so can put a state that dispersion binds, as it does a large adsorbed molecule, far too high. The methods' agreement is therefore also counted without it. A value “on a cluster” is a hybrid's on the slab, corrected to the named method on a cluster that is cut from it, and so isn't independent of that hybrid's."], "members": [{"member": "Cl₂", "note": "Its own record lists a doubt.", "r²SCAN+rVV10": -0.58, "CCSD(T) on a cluster": -0.52, "HSE06-D3(BJ)": -0.47, "rev-vdW-DF2": -0.61, "RPBE": -0.19, "ωB97M-V on a cluster": -0.47}, {"member": "HCl", "note": "Its own record lists a doubt. In its adsorbed complex a proton is shared or has passed to a base.", "r²SCAN+rVV10": -0.72, "CCSD(T) on a cluster": -0.53, "HSE06-D3(BJ)": -0.72, "rev-vdW-DF2": -0.64, "RPBE": -0.3, "ωB97M-V on a cluster": -0.58}, {"member": "HF", "note": "Its own record lists a doubt.", "r²SCAN+rVV10": -0.68, "CCSD(T) on a cluster": -0.62, "HSE06-D3(BJ)": -0.63, "rev-vdW-DF2": -0.64, "RPBE": -0.43, "ωB97M-V on a cluster": -0.63}, {"member": "H₂O", "note": "Its own record lists a doubt.", "r²SCAN+rVV10": -0.52, "CCSD(T) on a cluster": -0.49, "HSE06-D3(BJ)": -0.5, "rev-vdW-DF2": -0.47, "RPBE": -0.22, "ωB97M-V on a cluster": -0.49}], "agreement": {"margin": 0.03, "all methods but CCSD(T) on a cluster and RPBE and ωB97M-V on a cluster": {"on_each_member's_sign": {"agree": 4, "disagree": 0}, "on_each_pair's_order": {"agree": 2, "disagree": 0, "too_close_to_tell": 4}}, "all methods": {"on_each_member's_sign": {"agree": 4, "disagree": 0}, "on_each_pair's_order": {"agree": 2, "disagree": 1, "too_close_to_tell": 3}}, "HSE06-D3(BJ) against r²SCAN+rVV10": {"on_each_member's_sign": {"agree": 4, "disagree": 0}, "on_each_pair's_order": {"agree": 5, "disagree": 0, "too_close_to_tell": 1}, "mean_difference": 0.045, "mean_absolute_difference_as_percent_of_the_mean_size": 7.2, "mean_absolute_difference_in_changes_between_members_as_percent_of_their_mean_size": 51.4}, "rev-vdW-DF2 against r²SCAN+rVV10": {"on_each_member's_sign": {"agree": 4, "disagree": 0}, "on_each_pair's_order": {"agree": 3, "disagree": 0, "too_close_to_tell": 3}, "mean_difference": 0.035, "mean_absolute_difference_as_percent_of_the_mean_size": 8.0, "mean_absolute_difference_in_changes_between_members_as_percent_of_their_mean_size": 48.6}, "CCSD(T) on a cluster against r²SCAN+rVV10": {"on_each_member's_sign": {"agree": 4, "disagree": 0}, "on_each_pair's_order": {"agree": 3, "disagree": 1, "too_close_to_tell": 2}, "mean_difference": 0.085, "mean_absolute_difference_as_percent_of_the_mean_size": 13.6, "mean_absolute_difference_in_changes_between_members_as_percent_of_their_mean_size": 68.6}, "RPBE against r²SCAN+rVV10": {"on_each_member's_sign": {"agree": 4, "disagree": 0}, "on_each_pair's_order": {"agree": 4, "disagree": 1, "too_close_to_tell": 1}, "mean_difference": 0.34, "mean_absolute_difference_as_percent_of_the_mean_size": 54.4, "mean_absolute_difference_in_changes_between_members_as_percent_of_their_mean_size": 85.7}, "ωB97M-V on a cluster against r²SCAN+rVV10": {"on_each_member's_sign": {"agree": 4, "disagree": 0}, "on_each_pair's_order": {"agree": 4, "disagree": 1, "too_close_to_tell": 1}, "mean_difference": 0.0825, "mean_absolute_difference_as_percent_of_the_mean_size": 13.2, "mean_absolute_difference_in_changes_between_members_as_percent_of_their_mean_size": 55.7}}}, {"quantity": "the reaction energy, in eV", "methods_and_checks": ["Plane-wave PAW DFT on slabs in VASP 6.6.1, with no zero-point terms. A learned potential proposed the structures, r²SCAN+rVV10 converged them, and any other method is a single point on those. Where 17 saddles from the same search were set against experiments, mostly for small molecules on silicon and metals, r²SCAN+rVV10's energy from the gas was off by 0.38 eV on average (70% of their mean size), and too low in 16. Against seven measured activation energies of eliminations from silanes, halodisilanes and germanes in the gas, r²SCAN+rVV10 with zero-point terms was off by 0.18 eV on average (8%), and missed our mark on the changes between like reactions (0.28 eV off, or about 100% of their mean size). On those molecules ωB97M-V (7%) and CCSD(T) (5%) met our marks. The highest step of one atom's removal didn't predict the measured activation energies of eight whole etches of Si and SiO₂, and missed our mark. Three of those, all by halogens or their atoms, had a stage for which no path to a stable product was found, and the other five were off by 0.8 eV on average (about 80%). These checks, and any counts of repeated searches, are from calculations in our DFT code, another code. The quickest 26 of 28 steps that were searched afresh in both codes had the same sort of outcome, though in one a search found only a part of the path. Their r²SCAN+rVV10 barriers and other energies differed by a mean 0.018 eV (under 2%), and by at most 0.05 eV but for two reaction energies (0.13 and 0.28 eV), whose searches probably found different products. The other 2 weren't compared. RPBE has no dispersion term, so can put a state that dispersion binds, as it does a large adsorbed molecule, far too high. The methods' agreement is therefore also counted without it. A value “on a cluster” is a hybrid's on the slab, corrected to the named method on a cluster that is cut from it, and so isn't independent of that hybrid's."], "members": [{"member": "Cl₂", "note": "Its own record lists a doubt.", "r²SCAN+rVV10": 1.53, "CCSD(T) on a cluster": 1.8, "HSE06-D3(BJ)": 1.7, "rev-vdW-DF2": 1.59, "RPBE": 2.51, "ωB97M-V on a cluster": 1.69}, {"member": "HCl", "note": "Its own record lists a doubt. In its adsorbed complex a proton is shared or has passed to a base. It's to the lowest product found, which is at another bond or site than the path. The path's own is +0.63 eV in r²SCAN+rVV10.", "r²SCAN+rVV10": 0.07, "HSE06-D3(BJ)": 0.09, "rev-vdW-DF2": 0.09, "RPBE": 0.53}, {"member": "HF", "note": "Its own record lists a doubt. It's to the lowest product found, which is at another bond or site than the path. The path's own is +0.03 eV in r²SCAN+rVV10.", "r²SCAN+rVV10": -0.51, "HSE06-D3(BJ)": -0.37, "rev-vdW-DF2": -0.42, "RPBE": -0.11}, {"member": "H₂O", "note": "Its own record lists a doubt.", "r²SCAN+rVV10": -0.25, "CCSD(T) on a cluster": -0.06, "HSE06-D3(BJ)": -0.12, "rev-vdW-DF2": -0.21, "RPBE": 0.26, "ωB97M-V on a cluster": -0.13}], "agreement": {"margin": 0.03, "all methods but CCSD(T) on a cluster and RPBE and ωB97M-V on a cluster": {"on_each_member's_sign": {"agree": 4, "disagree": 0}, "on_each_pair's_order": {"agree": 6, "disagree": 0}}, "all methods": {"on_each_member's_sign": {"agree": 3, "disagree": 1}, "on_each_pair's_order": {"agree": 6, "disagree": 0}}, "HSE06-D3(BJ) against r²SCAN+rVV10": {"on_each_member's_sign": {"agree": 4, "disagree": 0}, "on_each_pair's_order": {"agree": 6, "disagree": 0}, "mean_difference": 0.115, "mean_absolute_difference_as_percent_of_the_mean_size": 19.5, "mean_absolute_difference_in_changes_between_members_as_percent_of_their_mean_size": 7.1}, "rev-vdW-DF2 against r²SCAN+rVV10": {"on_each_member's_sign": {"agree": 4, "disagree": 0}, "on_each_pair's_order": {"agree": 6, "disagree": 0}, "mean_difference": 0.0525, "mean_absolute_difference_as_percent_of_the_mean_size": 8.9, "mean_absolute_difference_in_changes_between_members_as_percent_of_their_mean_size": 3.6}, "RPBE against r²SCAN+rVV10": {"on_each_member's_sign": {"agree": 3, "disagree": 1}, "on_each_pair's_order": {"agree": 6, "disagree": 0}, "mean_difference": 0.587, "mean_absolute_difference_as_percent_of_the_mean_size": 99.6, "mean_absolute_difference_in_changes_between_members_as_percent_of_their_mean_size": 27.8}, "CCSD(T) on a cluster against r²SCAN+rVV10": {"on_each_member's_sign": {"agree": 2, "disagree": 0}, "on_each_pair's_order": {"agree": 1, "disagree": 0}, "mean_difference": 0.23, "mean_absolute_difference_as_percent_of_the_mean_size": 25.8, "mean_absolute_difference_in_changes_between_members_as_percent_of_their_mean_size": 4.5}, "ωB97M-V on a cluster against r²SCAN+rVV10": {"on_each_member's_sign": {"agree": 2, "disagree": 0}, "on_each_pair's_order": {"agree": 1, "disagree": 0}, "mean_difference": 0.14, "mean_absolute_difference_as_percent_of_the_mean_size": 15.7, "mean_absolute_difference_in_changes_between_members_as_percent_of_their_mean_size": 2.2}}}]}